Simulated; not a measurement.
{"formula": "Li2CrHfS4", "space_group": "P2/m", "property": "magnetic ground state among collinear orders", "method": {"name": "r²SCAN", "program": "dft", "known_error": "On metals of V to Ni other than oxides and halides in our tests, it told rightly whether a magnet has a net moment or is an antiferromagnet in 82 of 96, made strong magnets' net moments 14% too large on average, and gave moments to 13 of 22 that have no magnetic order. Its competing phases and elements may have used any of our builds. Put on one zero, their energies agreed within 0.13 meV per atom in nine of ten, but about one magnetic run in fifty ended in another state."}, "notes": ["The moments are spins alone, and a site's is that within a sphere whose radius is about 0.4 of its atom's shortest bond.", "The values with spin–orbit coupling rest on a further run, with no atom moved and the spins started along c. All the others leave it out.", "Plain r²SCAN's moments in the antiferromagnetic metals that we tested were about right where the measured ones are large, but 1 to 2 μB too high where those are about 2 μB or less. Plain r²SCAN also gives moments, small or large, to many metals that have no magnetic order.", "Without a U, r²SCAN can turn an insulating sulfide or selenide with moments into a metal, as r²SCAN did GaV₄S₈ in our tests, though most such metals had no gap in HSE06 either.", "r²SCAN puts the magnetic metals Cr, Fe and Co too low in energy beside many of their compounds, so this crystal's energy above the hull may be too high."], "caution": "Some of these results are doubtful; see the notes after them.", "values": {"magnetic_order": "antiferromagnetic", "kind_of_order_is_decided_in_this_method": true, "net_moment_μB_per_formula_unit": 0.0, "site_moments_μB": {"Cr": [3.32, -3.32]}, "with_spin_orbit": {"sizes_of_spin_moments_μB": {"Cr": 3.32}}, "without_it_on_the_same_k_points": {"sizes_of_spin_moments_μB": {"Cr": 3.32}}, "list_of_orders": [{"order": "the ground state's order (spins opposed in all of the Cr–Cr pairs at 3.60 Å, all at 6.36 Å and all at 6.49 Å)", "energy_meV_per_magnetic_atom": -8.3}, {"order": "spins opposed in all of the Cr–Cr pairs at 3.60 Å, all at 6.36 Å and none at 6.49 Å", "energy_meV_per_magnetic_atom": -4.1}, {"order": "parallel spins", "energy_meV_per_magnetic_atom": 0}, {"order": "spins opposed in all of the Cr–Cr pairs at 3.60 Å, none at 6.36 Å and all at 6.49 Å", "energy_meV_per_magnetic_atom": 3.2}]}, "structure": {"cell": {"a": 6.368, "b": 3.587, "c": 6.487, "beta": 110.51}, "sites": [["Li", "1a", 0, 0, 0], ["Li", "1e", 0.5, 0.5, 0], ["Cr", "1f", 0, 0.5, 0.5], ["Hf", "1g", 0.5, 0, 0.5], ["S", "2m", 0.2388, 0, 0.7248], ["S", "2n", 0.2628, 0.5, 0.2482]], "relaxed_in": "r²SCAN", "starting_structure": "a calculated one from the Alexandria database"}, "ground_state": {"method": "r²SCAN", "program": "dft", "energy_above_hull_meV_per_atom": 33}, "notes_on_the_results": {"notes": ["By their coarse meshes of k-points, the list's energies can be several meV off.", "Spins are opposed in all of the Cr–Cr pairs at 3.59 Å. The spins form alternating (1 1 −1) layers, 3.0 Å apart.", "This is the lowest state found from ten collinear starts. The list's distances and energies, per Cr, are from rougher runs with fewer k-points, on the structure relaxed from parallel spins. With the two compared states relaxed and with the full k-points, this state lies 9.1 meV per Cr below parallel spins. The list leaves out further states, from +4.6 up."]}}